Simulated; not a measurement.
{"formula": "ScSbS3", "space_group": "P2_1/m", "property": "infrared spectrum", "method": {"name": "r²SCAN+rVV10, from the harmonic vibrations at Γ and the Born charges, with the response to a field in r²SCAN", "program": "dft", "known_error": "In our tests of r²SCAN on 200 measured infrared and Raman lines of 41 crystals, half of the frequencies were within 1.6% and nine in ten within 7%, soft ones worst, but no intensity was compared with a measurement."}, "notes": ["By symmetry, the optical modes are 10Ag + 5Bg, seen in Raman spectra alone; and 4Au + 8Bu, seen in infrared spectra alone.", "Only a few kinds of bond are examined in naming a mode's motion, so it may also stretch others.", "The lines are at their harmonic, transverse frequencies. Stability away from Γ wasn't calculated. Intensities are areas, averaged over directions and for a mole of the formula as it's written. A relative one has the largest as 100, and is null where symmetry forbids the line. Brackets give the direction of the field that is absorbed. Only the main shares of the kinetic energy are given.", "The values leave out spin–orbit coupling.", "The remaining notes are on the crystal's structure and ground state.", "Without spin–orbit coupling, a narrow gap in r²SCAN+rVV10 of a compound of Sb, Te, Hg or Tl can be too wide as well as too narrow."], "caution": "Some of these results are doubtful; see the notes after them.", "values": {"infrared_active_lines": 12, "strongest_line_cm-1": 246, "its_intensity_km_per_mol": 857, "total_intensity_km_per_mol": 3148, "highest_polar_longitudinal_frequency_cm-1": 357, "lines": [{"frequency_cm-1": 61, "symmetry": "Bg", "relative_intensity": null, "raman_active": true, "kinetic_energy": "Sb 84%"}, {"frequency_cm-1": 73, "symmetry": "Ag", "relative_intensity": null, "raman_active": true, "kinetic_energy": "Sb 79%, S 18%"}, {"frequency_cm-1": 74, "symmetry": "Ag", "relative_intensity": null, "raman_active": true, "kinetic_energy": "Sb 66%, S 22%"}, {"frequency_cm-1": 96, "symmetry": "Au (∥ b)", "relative_intensity": 9, "raman_active": false, "kinetic_energy": "Sb 44%, S 28%, Sc 28%"}, {"frequency_cm-1": 99, "symmetry": "Bu (⊥ b)", "relative_intensity": 1, "raman_active": false, "kinetic_energy": "Sc 40%, Sb 38%, S 22%"}, {"frequency_cm-1": 113, "symmetry": "Bg", "relative_intensity": null, "raman_active": true, "kinetic_energy": "Sc 51%, S 44%"}, {"frequency_cm-1": 141, "symmetry": "Ag", "relative_intensity": null, "raman_active": true, "kinetic_energy": "S 66%, Sc 24%"}, {"frequency_cm-1": 155, "symmetry": "Bu (⊥ b)", "relative_intensity": 37, "raman_active": false, "kinetic_energy": "S 60%, Sb 34%"}, {"frequency_cm-1": 163, "symmetry": "Ag", "relative_intensity": null, "raman_active": true, "kinetic_energy": "S 49%, Sc 41%"}, {"frequency_cm-1": 187, "symmetry": "Au (∥ b)", "relative_intensity": 40, "raman_active": false, "kinetic_energy": "S 95%"}, {"frequency_cm-1": 201, "symmetry": "Bg", "relative_intensity": null, "raman_active": true, "kinetic_energy": "S 84%", "motion": "stretches Sb–S and Sc–S"}, {"frequency_cm-1": 209, "symmetry": "Ag", "relative_intensity": null, "raman_active": true, "kinetic_energy": "S 73%, Sc 27%", "motion": "stretches Sc–S"}, {"frequency_cm-1": 209, "symmetry": "Bu (⊥ b)", "relative_intensity": 1, "raman_active": false, "kinetic_energy": "S 91%", "motion": "stretches Sc–S"}, {"frequency_cm-1": 224, "symmetry": "Bg", "relative_intensity": null, "raman_active": true, "kinetic_energy": "S 85%, Sc 15%", "motion": "stretches Sc–S"}, {"frequency_cm-1": 226, "symmetry": "Au (∥ b)", "relative_intensity": 97, "raman_active": false, "kinetic_energy": "S 70%, Sc 26%", "motion": "stretches Sc–S"}, {"frequency_cm-1": 236, "symmetry": "Au (∥ b)", "relative_intensity": 24, "raman_active": false, "kinetic_energy": "S 71%, Sc 28%", "motion": "stretches Sc–S"}, {"frequency_cm-1": 237, "symmetry": "Ag", "relative_intensity": null, "raman_active": true, "kinetic_energy": "S 58%, Sc 39%", "motion": "stretches Sc–S"}, {"frequency_cm-1": 243, "symmetry": "Bg", "relative_intensity": null, "raman_active": true, "kinetic_energy": "S 74%, Sc 22%", "motion": "stretches Sc–S"}, {"frequency_cm-1": 246, "symmetry": "Bu (⊥ b)", "relative_intensity": 100, "raman_active": false, "kinetic_energy": "S 63%, Sc 34%", "motion": "stretches Sc–S"}, {"frequency_cm-1": 249, "symmetry": "Ag", "relative_intensity": null, "raman_active": true, "kinetic_energy": "S 87%", "motion": "stretches Sc–S"}, {"frequency_cm-1": 263, "symmetry": "Bu (⊥ b)", "relative_intensity": 17, "raman_active": false, "kinetic_energy": "S 92%"}, {"frequency_cm-1": 288, "symmetry": "Ag", "relative_intensity": null, "raman_active": true, "kinetic_energy": "S 91%"}, {"frequency_cm-1": 292, "symmetry": "Bu (⊥ b)", "relative_intensity": 2, "raman_active": false, "kinetic_energy": "S 90%", "motion": "stretches Sb–S and Sc–S"}, {"frequency_cm-1": 298, "symmetry": "Ag", "relative_intensity": null, "raman_active": true, "kinetic_energy": "S 75%", "motion": "stretches Sb–S and Sc–S"}, {"frequency_cm-1": 314, "symmetry": "Bu (⊥ b)", "relative_intensity": 11, "raman_active": false, "kinetic_energy": "S 62%, Sc 23%, Sb 15%"}, {"frequency_cm-1": 324, "symmetry": "Bu (⊥ b)", "relative_intensity": 29, "raman_active": false, "kinetic_energy": "S 48%, Sc 47%", "motion": "stretches Sc–S"}, {"frequency_cm-1": 331, "symmetry": "Ag", "relative_intensity": null, "raman_active": true, "kinetic_energy": "S 61%, Sc 27%"}]}, "structure": {"cell": {"a": 6.814, "b": 3.745, "c": 9.112, "beta": 90.61}, "sites": [["Sc", "2e", 0.068, 0.25, 0.1784], ["Sb", "2e", 0.4193, 0.25, 0.8013], ["S", "2e", 0.0942, 0.25, 0.6704], ["S", "2e", 0.4033, 0.25, 0.3361], ["S", "2e", 0.7871, 0.25, 0.9872]], "relaxed_in": "r²SCAN+rVV10", "starting_structure": "a calculated one from the Alexandria database"}, "ground_state": {"method": "r²SCAN+rVV10", "program": "dft", "energy_above_hull_meV_per_atom": 48, "magnetic_order": "none"}, "notes_on_the_results": {"notes": ["The second strongest line, at 226 cm⁻¹, is 97% as strong as the strongest, so a small error could make them change places.", "The Born charges, as means over directions and each element's atoms, are 3.46 for Sc, 3.88 for Sb and −2.45 for S. A line's dipole needn't follow from the mean Born charges, since their principal values run from 1.99 to 4.24 for Sc, from 1.84 to 4.90 for Sb and from −3.53 to −0.78 for S."]}, "run_times": {"this_property": ["r²SCAN+rVV10 finite-difference Γ-point phonons with their ground state (10 atoms, 108 k-points): 82 s on 16 vCPUs (AMD EPYC).", "r²SCAN DFPT permittivity and Born charges with their ground state (10 atoms, 108 k-points, further k-points of its own for the field's response): 28 s on 16 vCPUs (AMD EPYC).", "Together these used 29 vCPU-minutes."]}}